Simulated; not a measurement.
{"property": "adsorption energy", "adsorbate": "O", "adsorbate_name": "oxygen atom", "adsorbate_formula": "O", "surface": "bare RuO₂(110)", "series": ["Adsorption of single atoms on bare RuO₂(110), changing the element", "Adsorption of OHx on bare RuO₂(110), changing the number of H", "Adsorption of O on the bare (110) faces of rutile oxides, changing the metal"], "definition": "The energy of the slab with one adsorbate, less those of the relaxed clean slab and the free adsorbate, so that a negative one means binding. It has no zero-point, thermal or spin–orbit term.", "method": "Plane-wave PAW DFT, with a dipole correction and Gaussian smearing of 0.2 eV, extrapolated to none. r²SCAN+rVV10 relaxed the slabs at a cutoff of 570 eV with a shifted 2×2 mesh, and their energies are single points with a Γ-centred 3×3 mesh. rev-vdW-DF2, vdW-DF2 and RPBE each relaxed the lowest structure and its references again, with no search of its own (so a looser form may be lower in it) and with the slab scaled to its own lattice, at 510 eV (570 for vdW-DF2). The free adsorbate is in a box, at Γ with 0.01 eV of smearing. The DFT code's cutoffs are the middle of a smooth edge, and its single points have its search for lower electronic states. Its runs with the adsorbate are spin-polarised, with a free moment.", "slab": "The slab was cut from the bulk crystal, with 3 trilayers. The lowest is held at the bulk's places. Its cell has 72 O and 36 Ru, and one adsorbate on one side, which is 0.85 per nm².", "search": "The learned potential PET-MAD with D3 and another learned potential proposed poses from 128 starts and 8 further moves. DFT took a few steps in 8 trials, and went on to relax 2. The search didn't look for reactions with the surface or for sites beneath it, which may lie lower. Starts were put in contact, so a barrier may lie between the gas and a structure here.", "known_errors": "Against 5 measured energies of small molecules on RuO₂, IrO₂ and TiN, r²SCAN+rVV10 failed our check. It missed them by 0.47 eV on average (41% of their mean), mostly binding too strongly. The other methods' errors in the energies were 31% in rev-vdW-DF2, 17% in vdW-DF2 and 36% in RPBE. Against the RPA on its own structures, on Cu, Ru, Mo and TiN, r²SCAN+rVV10 bound molecules more strongly by 0.42 eV on average (44%, in 38 cases), and atoms and radicals by 0.45 eV (12%, in 17). rev-vdW-DF2 did so by 21% and 13%. In 70 random cases, two searches that were at least as thorough as this one differed by over 0.05 eV in five (by up to 1.2 eV, or about 50%), and in a sixth only one of them found a minimum with the molecule whole. So a lower structure is missed in a few per cent or more. In 25 cases, 1.3 to 2 times the area moved the energy by 0.02 eV on average (1%), and 0.19 at most. On ten metallic faces two more held layers moved CO's and O's energies by 0.06 eV on average (2%), and by 0.13 at most.", "notes": ["This slab's lowest state is magnetic in r²SCAN+rVV10, and more weakly so in RPBE, which wasn't checked against a measurement.", "That magnetism lowers the clean slab by 2.4 eV in r²SCAN+rVV10, which is probably much exaggerated."], "doubts": ["Some of these results are doubtful; see the notes after them."], "adsorption_energy_eV": {"r²SCAN+rVV10": -3.88, "rev-vdW-DF2": -4.28, "vdW-DF2": -3.84, "RPBE": -3.75}, "the_same_from_half_of_O2_eV": {"r²SCAN+rVV10": -1.05, "rev-vdW-DF2": -1.19, "vdW-DF2": -1.14, "RPBE": -0.85}, "in_r²SCAN+rVV10": {"geometry": {"about": "A bond here is a distance within 0.4 Å of the sum of two covalent radii, or 0.3 Å with H.", "binding": "It is bonded to 1 Ru of the surface.", "bonds_to_the_surface": {"adsorbate O to surface Ru (which had 5 O among its neighbours)": {"ang": [1.7], "bond_index_ICOBI": [1.59]}}, "height_of_its_lowest_O_over_the_outermost_O_ang": 0.64, "largest_move_in_the_slab_but_for_H_ang": {"Ru": 0.29}, "shortest_distance_to_its_periodic_images_ang": 11.25}, "parts_of_the_energy_eV": {"straining_the_slab": 0.67, "joining_the_two_in_those_shapes": -4.55}, "rVV10's_term_within_the_whole_eV": -0.11, "bader_charges_e": {"net_on_the_adsorbate's_atoms": -0.56, "at_its_closest_bonds_before_and_after": {"surface Ru (which had 5 O among its neighbours)": [1.74, 2.01]}}, "work_function_clean_and_covered_eV": [5.68, 6.06], "d_band_centre_of_the_clean_site_from_the_fermi_level_eV": {"Ru": -1.33}, "moments_muB": {"free_adsorbate": 2.0, "clean_slab": 10.1, "slab_with_the_adsorbate": 12.17, "of_which_on_the_adsorbate_by_hirshfeld": 0.42, "sum_of_the_slab's_atoms'_sizes_clean_and_covered": [43.8, 43.5]}, "vibrations": {"about": "Harmonic and unscaled. The slab is fixed but for atoms bonded to the adsorbate (unless 6.5 or more times as heavy as their partner), so some modes are partly the slab's. The zero-point change is with all of it fixed. The adsorbed list has only modes with over 12% of their kinetic energy on the adsorbate. Modes against the surface are rough, and those under 100 cm⁻¹ aren't listed.", "adsorbed_per_cm": [872], "change_of_zero_point_energy_on_adsorption_eV": 0.08}, "structure": {"about": "In Å, from the slab's nearest atom, with z along the outward normal.", "cell_ang": [[11.253, 0.0, 0.0], [-4.165, 10.454, 0.0], [0.0, 0.0, 26.0]], "adsorbate": ["O 0.00 0.00 1.70"], "nearest_atoms_of_the_slab": ["Ru 0.00 0.00 0.00", "O -0.62 1.89 -0.15", "O 1.99 0.12 -0.14", "O -1.99 -0.12 -0.15", "O 0.62 -1.89 -0.14", "O 1.77 2.61 1.04", "O -1.77 -2.61 1.04", "Ru -2.56 1.74 -0.32", "Ru 2.57 -1.74 -0.31", "O 0.00 0.00 -2.07"]}}, "as_the_other_functionals_relaxed_it": {"rev-vdW-DF2": {"lattice_longer_by_percent": 0.6, "bond_from_its_O_to_Ru_ang": 1.71}, "vdW-DF2": {"lattice_longer_by_percent": 3.1, "bond_from_its_O_to_Ru_ang": 1.73}, "RPBE": {"lattice_longer_by_percent": 1.7, "bond_from_its_O_to_Ru_ang": 1.71}}, "orbital_levels_from_the_vacuum_eV": {"about": "An empty level within 1.2 eV of the vacuum is left out.", "r²SCAN+rVV10": {"free_adsorbate": {"highest_filled": -7.89, "lowest_empty": -5.43}}}, "notes_on_the_results": {"doubts": ["The moment of 1 of the slab's atoms turned over."]}, "runs_below": "They are those on the slab with its adsorbate, and any that ran out of memory. The references' had like inputs, and are left out with their warnings. The first steps were stopped after six on purpose, which the DFT code can call a failure.", "run_times": ["relaxations with a learned potential, and not DFT (109 atoms): 9 s on one shared H100.", "search for poses with the learned potential PET-MAD-S 1.6.0 and D3 (109 atoms): 422 s on 16 vCPUs (Intel Xeon).", "r²SCAN+rVV10 first steps from several poses in the DFT code, 2 runs (109 atoms): 1,198 to 1,727 s each on 8 vCPUs (AMD EPYC).", "r²SCAN+rVV10 relaxation (109 atoms): 300 s on 8 vCPUs (AMD EPYC).", "run in the DFT code that needed more memory: 480 s on 8 vCPUs (AMD EPYC).", "r²SCAN+rVV10 forces at displaced structures, for vibrations, in the DFT code (109 atoms): 780 s on 16 vCPUs (AMD EPYC).", "r²SCAN+rVV10 single point (109 atoms): 1,453 s on 16 vCPUs (Intel Xeon).", "rev-vdW-DF2 relaxation (109 atoms): 277 s on 8 vCPUs (AMD EPYC).", "rev-vdW-DF2 single point (109 atoms): 708 s on 16 vCPUs (Intel Xeon).", "vdW-DF2 relaxation (109 atoms): 645 s on 8 vCPUs (Intel Xeon).", "vdW-DF2 single point (109 atoms): 661 s on 16 vCPUs (Intel Xeon).", "RPBE relaxation (109 atoms): 415 s on 8 vCPUs (Intel Xeon).", "RPBE single point (109 atoms): 986 s on 16 vCPUs (Intel Xeon)."]}